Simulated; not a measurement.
{"formula": "GeSi3", "space_group": "P-4m2", "property": "a dopant's or impurity's charge states, levels and formation energy", "of": {"defect": "W on Si's site", "site": ["Si", "1c", 0.5, 0.5, 0.5]}, "series": ["Guests on Si's site in GeSi3 (P-4m2)", "W on Si's site in different crystals"], "results": {"r²SCAN": {"method": {"name": "r²SCAN supercell at one k-point, searched from several starting structures in PBEsol, corrected for its size, and set against HSE06's band edges, with the energies of the states that are stable or nearly so from a larger supercell of 96 atoms at four k-points", "program": "VASP 6.6.1 for the supercells and the alignment of the band edges, and our DFT code for the host's permittivities, gap in HSE06 and competing phases, with our own scripts for the search, the relaxations and the size correction", "known_error": "As it's run here, against 33 measured levels of 4d and 5d metals on a site (21 in Si or Ge), this method was 0.18 eV off on average, or 14% of the gap (35% at worst), and mostly too high, where guessing mid-gap is 26% off. Any that it didn't find in the gap (5) count as at its edge. That passed our mark. For impurities of all sorts it missed our pass mark in Ge, since it lacked over a fifth of the levels and it often mistook the change from one guest to another: 29 levels were 24% of the gap off on average, and mostly too high. The tests of the method as it's run here weren't blind: the calculation, and our rules for which values count, were refined after results on those cases had been seen, though nothing was fitted to them. Formation energies were checked only for 8 interstitial 3d metals in Si, and were 0.43 eV (16%) from measured ones on average, and mostly too low.", "formation_energies": "They are VASP's, all lowered by 0.07 eV, which is our DFT code's difference from it on single points at a charge of 0, each with its own elements. That is because VASP's PAW files here are lighter."}, "values": {"host_band_gap_in_HSE06_eV": 0.92, "stable_charges": [0, -1], "transition_levels": [{"charges": "0/-1", "above_valence_band_eV": 0.83, "below_conduction_band_eV": 0.09}], "formation_energy_with_fermi_level_at_valence_band_top_eV": {"+2": 5.3, "+1": 4.92, "0": 4.41, "-1": 5.24, "-2": 6.48}, "formation_energy_with_fermi_level_in_mid_gap_eV": 4.41, "growth_for_these_energies": {"favours_the_defect": "most", "chemical_potentials_from_elements_at_0_K_eV": {"W": -0.93, "Si": 0.0}, "in_equilibrium_with": ["the phases into which the crystal would decompose, in its place", "elemental Si", "solid WSi₂ from the Materials Project"]}, "unpaired_electrons": {"0": 2, "-1": 1}}, "bader_charges": {"method": "Bader's partition of r²SCAN's density in our DFT code, on VASP's structures and spins, in units of e. They are usually much smaller than formal charges.", "doubt": "For this defect, or for many in silicon, our DFT code warned of the partition, or left some electrons in basins without a nucleus. So all these charges may be far off.", "by_the_cell's_charge": {"0": {"guest": 0.21, "atom_that_it_replaces": 0.05, "nearest_neighbours": [{"element": "Si", "count": 4, "mean_charge": 0.14, "in_the_perfect_crystal": 0.16}]}, "−1": {"guest": 0.1, "atom_that_it_replaces": 0.05, "nearest_neighbours": [{"element": "Si", "count": 4, "mean_charge": 0.19, "in_the_perfect_crystal": 0.16}]}}}, "second_code": {"method": "Our DFT code repeated the stable states in r²SCAN as single points on VASP's structures and spins, with its own PAW files and its own energies of the elements. It then searched each for a lower electronic state, with the spin free and the atoms held. The structures, the band edges, any change in a larger supercell and any hydrogen-like estimate are taken from the first calculation, so those aren't checked.", "levels_above_valence_band": {"(0/−1)": {"VASP_eV": 0.83, "dft_eV": 0.83, "difference_as_percent_of_the_gap": 0.0}}, "formation_energy_from_the_elements_in_mid_gap": {"VASP_eV": 3.55, "dft_eV": 3.48, "difference_as_percent": -2.1}, "search_by_charge": {"0": "It found no state more than 0.05 eV lower.", "−1": "It found no state more than 0.05 eV lower."}}}, "HSE06": {"method": {"name": "HSE06 supercell at one k-point, with the atoms relaxed from where r²SCAN left them after a search in PBEsol, and corrected for its size, with r²SCAN's changes of energy in a larger supercell of 96 atoms at four k-points", "program": "Our DFT code, after the semilocal runs in VASP 6.6.1, with our own scripts for the search, the relaxations and the size correction", "known_error": "As it's run here, against 33 measured levels of 4d and 5d metals on a site (21 in Si or Ge), this method was 0.12 eV off on average, or 10% of the gap (32% at worst), and mostly too high, where guessing mid-gap is 26% off. Any that it didn't find in the gap (6) count as at its edge. That passed our mark. For impurities of all sorts it missed our pass mark in Ge, since it lacked over a fifth of the levels and it often mistook the change from one guest to another: 30 levels were 24% of the gap off on average, and mostly too high. The tests of the method as it's run here weren't blind: the calculation, and our rules for which values count, were refined after results on those cases had been seen, though nothing was fitted to them."}, "values": {"host_band_gap_eV": 0.91, "stable_charges": [0, -1], "transition_levels": [{"charges": "0/-1", "above_valence_band_eV": 0.85, "below_conduction_band_eV": 0.06}]}}, "DD-RSH-CAM": {"method": {"name": "DD-RSH-CAM supercell at one k-point, with the atoms relaxed from where r²SCAN left them after a search in PBEsol, and corrected for its size, with r²SCAN's changes of energy in a larger supercell of 96 atoms at four k-points", "program": "Our DFT code, after the semilocal runs in VASP 6.6.1, with our own scripts for the search, the relaxations and the size correction", "known_error": "As it's run here, against 31 measured levels of 4d and 5d metals on a site (21 in Si or Ge), this method was 0.17 eV off on average, or 13% of the gap (32% at worst), and mostly too high, where guessing mid-gap is 25% off. Any that it didn't find in the gap (6) count as at its edge. That passed our mark. It gave no value for 2 more. For impurities of all sorts it missed our pass mark in Ge, since it lacked over a fifth of the levels and it often mistook the change from one guest to another: 30 levels were 23% of the gap off on average, and mostly too high. The tests of the method as it's run here weren't blind: the calculation, and our rules for which values count, were refined after results on those cases had been seen, though nothing was fitted to them."}, "values": {"host_band_gap_eV": 0.86, "stable_charges": [0, -1], "transition_levels": [{"charges": "0/-1", "above_valence_band_eV": 0.83, "below_conduction_band_eV": 0.03}]}}}, "agreement": "The functionals r²SCAN, HSE06 and DD-RSH-CAM agree that this defect can turn negative (an acceptor level), and that it is stable at a charge of 0 and −1. A level counts here however deep it is, and needn't dope the crystal. The one level that can be compared is (0/−1): r²SCAN, HSE06 and DD-RSH-CAM put it 90%, 93% and 97% of the way up their gaps, and differ by 7% of the gap. These results aren't independent: the hybrids start from r²SCAN's structures and spins, or from each other's, and try no other charge, and r²SCAN takes HSE06's band edges.", "formation_energy_from_the_elements_in_mid_gap": {"about": "The guest comes from its element at 0 K, and any atom that it replaces returns to its own, so no compound limits their chemical potentials. The Fermi level is in the middle of HSE06's gap, and each method has its own lowest charge there. The elements have r²SCAN's structures and magnetic orders in each method, but for weak moments and moves worth under 0.05 eV, and any change that r²SCAN found in a larger supercell is added in each. Unless it's noted otherwise, the r²SCAN and rev-vdW-DF2 values are VASP's, shifted by our DFT code's difference from it on single points in r²SCAN. The HSE06 value comes from the same code and supercells as its levels, with no dispersion forces. The rev-vdW-DF2 value comes from single points in VASP on r²SCAN's structures and spins, at each charge within 0.5 eV of the lowest in r²SCAN. HSE06's and rev-vdW-DF2's formation energies haven't been checked against measurements. HSE06's value rests on elemental W, and a hybrid is poorly suited to a metal with partly filled d bands.", "r²SCAN": {"program": "VASP, shifted towards our DFT code", "charge": 0, "energy_eV": 3.48}, "HSE06": {"program": "our DFT code", "charge": 0, "energy_eV": 3.73, "by_charge_with_fermi_level_at_valence_band_top_eV": {"0": 3.73, "−1": 4.58}}, "rev-vdW-DF2": {"program": "VASP, shifted towards our DFT code", "charge": 0, "energy_eV": 3.65}, "agreement": {"on_the_sign": "they agree", "spread_eV": 0.25, "spread_as_percent_of_the_mean_size": 7}}, "explaining_quantities": {"about": "These are for the first supercell, and the charges that came out stable, except those whose energy is only an estimate. Each functional relaxes from the last one's structure, and stops once it's predicted to gain under 8 meV more (16 in r²SCAN, after its first step), so distances may be a few hundredths of an Å off its own minimum, or still the last one's. One k-point can split bonds that should be equal, by as much as 6% for a soft centre in a narrow gap, and so a splitting of that size doesn't show a real distortion. A guest's move off its site may be false too. Orbitals are Kohn–Sham ones at the supercell's one k-point, which misses the band edges, and count from that functional's own valence-band top with no correction for the cell's charge, so they aren't transition levels. The nearest atoms needn't all be bonded.", "host_band_edges_on_r²SCAN's_structure_with_the_mean_potentials_aligned": {"r²SCAN": {"valence_band_top_eV": 0.0, "conduction_band_bottom_eV": 0.57}, "HSE06": {"valence_band_top_eV": -0.23, "conduction_band_bottom_eV": 0.69}}, "host_static_permittivity_in_r²SCAN_principal_values": [12.4, 12.4, 12.4], "r²SCAN": {"moments_and_shares": "within VASP's atomic spheres", "nearest_atoms_of_the_replaced_atom_Å": {"Si": [2.36, 2.36, 2.36, 2.36]}, "by_charge": {"0": {"nearest_atoms_Å": {"Si": [2.44, 2.45, 2.45, 2.45]}, "guest_off_its_site_Å": 0.03, "largest_move_of_a_host_atom_Å": 0.11, "the_cell's_moment_μB": 2, "moment_on_the_guest_μB": 1.49, "highest_filled_orbital": {"eV": -0.37, "percent_on_the_guest": 11}, "lowest_empty_orbital": {"eV": 0.64, "percent_on_the_guest": 66}}, "-1": {"no_atom_moved_in_this_functional": true, "nearest_atoms_Å": {"Si": [2.4, 2.4, 2.4, 2.4]}, "guest_off_its_site_Å": 0.06, "largest_move_of_a_host_atom_Å": 0.08, "the_cell's_moment_μB": 1, "moment_on_the_guest_μB": 0.79, "highest_filled_orbital": {"eV": 0.36, "percent_on_the_guest": 67}, "lowest_empty_orbital": {"eV": 0.78, "percent_on_the_guest": 70}}}}, "HSE06": {"moments_and_shares": "Hirshfeld's and Voronoi's, in our DFT code", "nearest_atoms_of_the_replaced_atom_Å": {"Si": [2.36, 2.36, 2.36, 2.36]}, "by_charge": {"0": {"no_atom_moved_in_this_functional": true, "nearest_atoms_Å": {"Si": [2.44, 2.45, 2.45, 2.45]}, "guest_off_its_site_Å": 0.03, "largest_move_of_a_host_atom_Å": 0.11, "the_cell's_moment_μB": 2, "moment_on_the_guest_μB": 1.54, "highest_filled_orbital": {"eV": -0.4, "percent_on_the_guest": 5}, "lowest_empty_orbital": {"eV": 1.11, "percent_on_the_guest": 30}}, "-1": {"nearest_atoms_Å": {"Si": [2.41, 2.41, 2.42, 2.42]}, "guest_off_its_site_Å": 0.04, "largest_move_of_a_host_atom_Å": 0.08, "the_cell's_moment_μB": 1, "moment_on_the_guest_μB": 0.8, "highest_filled_orbital": {"eV": 0.37, "percent_on_the_guest": 42}, "lowest_empty_orbital": {"eV": 1.3, "percent_on_the_guest": 29}}}}, "DD-RSH-CAM": {"moments_and_shares": "Hirshfeld's and Voronoi's, in our DFT code", "nearest_atoms_of_the_replaced_atom_Å": {"Si": [2.36, 2.36, 2.36, 2.36]}, "by_charge": {"0": {"nearest_atoms_Å": {"Si": [2.43, 2.44, 2.44, 2.44]}, "guest_off_its_site_Å": 0.04, "largest_move_of_a_host_atom_Å": 0.11, "the_cell's_moment_μB": 2, "moment_on_the_guest_μB": 1.56, "highest_filled_orbital": {"eV": -0.39, "percent_on_the_guest": 6}, "lowest_empty_orbital": {"eV": 1.05, "percent_on_the_guest": 29}}, "-1": {"nearest_atoms_Å": {"Si": [2.4, 2.41, 2.41, 2.41]}, "guest_off_its_site_Å": 0.04, "largest_move_of_a_host_atom_Å": 0.08, "the_cell's_moment_μB": 1, "moment_on_the_guest_μB": 0.85, "highest_filled_orbital": {"eV": 0.37, "percent_on_the_guest": 39}, "lowest_empty_orbital": {"eV": 1.22, "percent_on_the_guest": 29}}}}}, "structure": {"host": {"relaxed_in": "r²SCAN", "relaxed_by": "our DFT code", "cell": {"a": 3.886, "c": 5.493}, "sites": [["Ge", "1a", 0, 0, 0], ["Si", "1c", 0.5, 0.5, 0.5], ["Si", "2g", 0, 0.5, 0.2549]], "starting_structure": "an ordered model of a disordered alloy, made by putting other elements into a structure from the Materials Project or the Crystallography Open Database and relaxing it with the learned potential PET-OMat"}, "defect_in_r²SCAN": {"supercell_vectors_Å": [[-3.886, -7.771, -5.493], [3.886, -7.771, 5.493], [-7.771, 3.886, 5.493]], "the_16_nearest_atoms_from_the_guest_by_charge_Å": {"0": [["Si", 0.0, 2.02, 1.37], ["Si", 2.0, -0.01, -1.41], ["Si", -2.0, -0.01, -1.41], ["Si", 0.0, -2.03, 1.37], ["Si", 0.0, 3.89, -0.05], ["Ge", 1.96, 1.95, 2.73], ["Ge", -1.97, 1.94, 2.75], ["Ge", 1.96, -1.97, 2.73], ["Si", 3.9, -0.01, -0.02], ["Si", 0.01, -3.91, -0.05], ["Ge", -1.97, -1.97, 2.75], ["Si", -3.91, -0.02, -0.03], ["Ge", -1.95, 1.95, -2.8], ["Ge", 1.95, 1.95, -2.8], ["Ge", 1.95, -1.97, -2.79], ["Ge", -1.96, -1.98, -2.79]], "-1": [["Si", 0.06, 1.99, 1.34], ["Si", -1.95, -0.03, -1.39], ["Si", 0.05, -2.0, 1.32], ["Si", 1.98, -0.03, -1.36], ["Ge", -1.9, 1.93, 2.74], ["Si", 0.04, 3.86, -0.06], ["Si", -3.87, -0.03, -0.03], ["Ge", -1.89, -1.98, 2.75], ["Ge", -1.9, 1.92, -2.8], ["Si", 0.05, -3.9, -0.05], ["Ge", 2.0, 1.96, 2.73], ["Ge", 1.98, -1.99, 2.73], ["Si", 3.92, -0.02, -0.01], ["Ge", -1.91, -1.98, -2.8], ["Ge", 2.0, 1.9, -2.8], ["Ge", 2.0, -1.96, -2.8]]}}}, "notes": {"on all the methods": ["Charges from +2 to −2 were calculated, in a supercell of 48 atoms whose images lie 10.3 Å apart. There, at one mean-value k-point, away from Γ, VASP relaxed 61 defect structures with PBEsol, and then, with r²SCAN, the best at each charge that the defect held. A relaxation stops, often at its first step in the second functional, once it is predicted to gain under 4 meV more in the first or 8 meV in the second (16 after its first step), and that gain is counted. One that runs out of steps may have up to 50 meV left. The size correction (after Kumagai and Oba) uses a static permittivity of 12.4. Of the structures in PBEsol, 12 began from random distortions on the reported site, at charges of 0, −1 and −2. Where PBEsol left other forms near the best there, the lowest few were relaxed in r²SCAN too. Next, four in PBEsol began from the best structure of a nearby charge. Of the forms from PBEsol, the best with the guest on its site was also relaxed in r²SCAN, however high it lay, at +2 and +1. That stage found no clearly lower state that is counted. Each of two sites of Si had its own search through the charges. The numbers here are for the site Si1, on which the defect costs least in r²SCAN, to within 0.05 eV, at a charge of 0.", "The levels on the other site are only for information, and are from r²SCAN's energies in the first supercell, counted from HSE06's valence-band top. On Si2 it costs 0.07 eV more in mid-gap, and has no level in the gap.", "Only the nearest neighbours are listed, so longer bonds may be left out.", "An element's sites are numbered in the order in which the structure lists them.", "Every value leaves out spin–orbit coupling, which in r²SCAN narrows the host's gap by 0.04 eV (7%). It is strong in the 5d shell of W, so any level or spin that involves that shell is less sure.", "The host was relaxed with its symmetry kept. On a coarser k-mesh that both codes took, VASP's gap with the supercell's PAW files differs from our DFT code's in HSE06 by +0.010 eV (+1.1%), and in DD-RSH-CAM by +0.031 eV (+3.5%).", "DD-RSH-CAM's share of exact exchange comes from the electronic permittivity in r²SCAN, and wasn't made self-consistent. Fitted to the screening in the random-phase approximation on r²SCAN's bands, its inverse range is 1.23 Å⁻¹.", "The search can still miss a lower structure. In 91 settled defects of a random sample, twelve further random starting structures at each charge that they held lowered the least energy at some Fermi level by over 0.1 eV in 11, in r²SCAN's first supercell. The median of those falls was 0.4 eV (17% of the gap), and the largest 1.9 eV. Counting unstable charges too, 27 of 424 states fell by over 0.1 eV. This record's values include no such further random structures.", "To scale any error here, 0.1 eV is 11% of this crystal's gap in HSE06. The tests and other runs of ours that the methods' notes cite mostly used earlier builds of the programs."], "on r²SCAN": ["Aligned by the mean electrostatic potential, HSE06's valence-band top lies 0.23 eV below r²SCAN's, and its conduction-band bottom 0.12 eV above r²SCAN's, whose gap is 0.57 eV with the supercell's settings. Unless it is said below, a deep level stays put while those edges move, so its depth changes by that edge's shift.", "With r²SCAN, VASP also relaxed the states that are stable or nearly so in a larger supercell, of 96 atoms whose images lie 13.5 Å apart, and corrected them likewise. That changed their energies by +0.27 eV at +2, +0.15 eV at 0 and +0.11 eV at −1. In that cell they and the perfect crystal were last relaxed with four k-points in place of one, which by itself changed their energies by up to 0.16 eV. The results include those changes, while the structures are the first cell's. Any other charge takes the change of the nearest one that was repeated. Counting from the valence-band top, the first cell alone gave (0/−1) at 0.87 eV. A still larger cell might move the formation energy by up to as much again, either way.", "At a charge of 0, with two unpaired electrons and 83% of the atoms' spin on one W, it has 4 Si at 2.45 Å, where Si had 4 Si at 2.36 Å. At a charge of −1, with one unpaired electron and 83% of the atoms' spin on one W, it has 4 Si at 2.40 Å, where Si had 4 Si at 2.36 Å.", "These energies put the crystal 8 meV per atom above its competing phases of other formulas, which is within the functional's error, so it is taken as level with them, which narrows the chemical potentials' range or fixes them.", "Where W has a partly filled d or f shell, its levels are less sure, since r²SCAN misplaces such a shell.", "At a charge of −2, where it isn't stable, the last carriers may be the band's own, which only so small a cell holds near the defect. The level (0/−1) lies inside r²SCAN's own conduction band, and would leave the gap if it moved with that edge to HSE06's. The level (0/−1) lies so near the conduction-band bottom that the charge −1 may not be stable.", "The chemical potentials rest on energies at 0 K in r²SCAN, by our DFT code, of the elements, the host and any competing phases, each relaxed within its symmetry and searched for lower magnetic states in small cells. Those phases were picked from lists of known and predicted crystals by earlier calculations and learned potentials' estimates, so one may have been missed. Unmeasured cells that seem to be only the host with a little of the guest weren't counted."], "on HSE06": ["Our DFT code then relaxed the perfect cell and five of the defect's structures in HSE06, on the same lattice. The perfect cell's atoms hardly moved. The valence-band top and the gap of 0.91 eV are HSE06's by our DFT code for the crystal's own cell, whose atoms were relaxed likewise, but on a k-mesh and with its symmetry kept. That narrowed the gap by 0.01 eV.", "At each structure's end our DFT code searched for a lower electronic state, with the net spin free. The atoms were held in that search, so it can miss a state that is lower only once they have moved. For the states that count it found none more than 0.03 eV lower.", "With r²SCAN, VASP also relaxed the states that are stable or nearly so in a larger supercell, of 96 atoms whose images lie 13.5 Å apart, and corrected them likewise. That changed their energies by +0.27 eV at +2, +0.15 eV at 0 and +0.11 eV at −1. In that cell they and the perfect crystal were last relaxed with four k-points in place of one, which by itself changed their energies by up to 0.16 eV. HSE06 wasn't run in that cell, and its energies at those charges are given the same changes. Any other charge takes the change of the nearest one that was repeated.", "As the Fermi level rises through the gap, the defect's charge goes from 0 to −1. (0/−1) lies 0.85 eV above the valence-band top and 0.06 eV below the conduction-band bottom. No positive state was found to be stable in the gap.", "Counting from the valence-band top, the study from r²SCAN's energies, in HSE06's gap of 0.92 eV on r²SCAN's structure, has (0/−1) at 0.83 eV.", "At a charge of 0, with two unpaired electrons and 77% of the atoms' spin on one W, it has 4 Si at 2.45 Å, where Si had 4 Si at 2.36 Å. At a charge of −1, with one unpaired electron and 79% of the atoms' spin on one W, it has 4 Si at 2.41 Å, where Si had 4 Si at 2.36 Å.", "The defect's own relaxation in HSE06 gained 0.01 eV at +2, 0.01 eV at +1, 0.00 eV at 0, 0.01 eV at −1 and 0.01 eV at −2.", "Where W has a partly filled d or f shell, its levels are less sure, since its starting structures and spins come from semilocal functionals, and a hybrid too can misplace such a shell.", "The level (0/−1) lies so near the conduction-band bottom that the charge −1 may not be stable."], "on DD-RSH-CAM": ["Our DFT code then relaxed the perfect cell and five of the defect's structures in DD-RSH-CAM, on the same lattice. The perfect cell's atoms hardly moved. The valence-band top and the gap of 0.86 eV are DD-RSH-CAM's by our DFT code for the crystal's own cell, whose atoms were relaxed likewise, but on a k-mesh and with its symmetry kept. That narrowed the gap by 0.03 eV. DD-RSH-CAM's share of exact exchange falls from 100% at short range to 8% at long range, which is the inverse of the crystal's electronic permittivity, and is half way between at 0.4 Å.", "At each structure's end our DFT code searched for a lower electronic state, with the net spin free. The atoms were held in that search, so it can miss a state that is lower only once they have moved. For the states that count it found none more than 0.03 eV lower.", "With r²SCAN, VASP also relaxed the states that are stable or nearly so in a larger supercell, of 96 atoms whose images lie 13.5 Å apart, and corrected them likewise. That changed their energies by +0.27 eV at +2, +0.15 eV at 0 and +0.11 eV at −1. In that cell they and the perfect crystal were last relaxed with four k-points in place of one, which by itself changed their energies by up to 0.16 eV. DD-RSH-CAM wasn't run in that cell, and its energies at those charges are given the same changes. Any other charge takes the change of the nearest one that was repeated.", "As the Fermi level rises through the gap, the defect's charge goes from 0 to −1. (0/−1) lies 0.83 eV above the valence-band top and 0.03 eV below the conduction-band bottom. No positive state was found to be stable in the gap.", "Counting from the valence-band top, the study from r²SCAN's energies, in HSE06's gap of 0.9 eV, has (0/−1) at 0.83 eV. That puts (0/−1) 0.09 eV below HSE06's conduction-band bottom.", "At a charge of 0, with two unpaired electrons and 78% of the atoms' spin on one W, it has 4 Si at 2.44 Å, where Si had 4 Si at 2.36 Å. At a charge of −1, with one unpaired electron and 81% of the atoms' spin on one W, it has 4 Si at 2.41 Å, where Si had 4 Si at 2.36 Å.", "The defect's own relaxation in DD-RSH-CAM gained 0.01 eV at +2, 0.01 eV at +1, 0.00 eV at 0, 0.00 eV at −1 and 0.00 eV at −2.", "Where W has a partly filled d or f shell, its levels are less sure, since its starting structures and spins come from semilocal functionals, and a hybrid too can misplace such a shell.", "The level (0/−1) lies so near the conduction-band bottom that the charge −1 may not be stable."]}, "run_times": ["HSE06 single point, with a search for lower states, in our DFT code (48 atoms): 103 s on 8 vCPUs (Intel Xeon).", "HSE06 relaxation, with a search for lower states, in our DFT code, 6 runs (48 atoms): 117 to 326 s each on 8 vCPUs (AMD EPYC, Intel Xeon).", "HSE06 band edges of the host in our DFT code, 2 runs (4 atoms): 7 to 33 s each on 16 vCPUs (Intel Xeon).", "HSE06 relaxation of the host's own cell in our DFT code (4 atoms): 11 s on 8 vCPUs (Intel Xeon).", "DD-RSH-CAM single point, with a search for lower states, in our DFT code (48 atoms): 131 s on 8 vCPUs (Intel Xeon).", "DD-RSH-CAM relaxation, with a search for lower states, in our DFT code, 6 runs (48 atoms): 64 to 891 s each on 8 vCPUs (AMD EPYC, Intel Xeon).", "DD-RSH-CAM band edges of the host in our DFT code, 2 runs (4 atoms): 8 to 38 s each on 16 vCPUs (Intel Xeon).", "DD-RSH-CAM relaxation of the host's own cell in our DFT code (4 atoms): 11 s on 8 vCPUs (AMD EPYC).", "HSE06 single point of a reference in our DFT code, 2 runs (1 to 2 atoms): 7 to 14 s each on 8 vCPUs (AMD EPYC).", "r²SCAN single point, with a search for lower states, in our DFT code, 3 runs (48 atoms): 25 to 40 s each on 8 vCPUs (AMD EPYC).", "r²SCAN single point of a reference in our DFT code, 2 runs (1 to 2 atoms): 2 to 7 s each on 8 vCPUs (AMD EPYC)."]}